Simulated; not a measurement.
{"formula": "Fe4CoRhSi2", "space_group": "P-4m2", "property": "electric field gradients and quadrupole couplings", "method": {"name": "r²SCAN", "program": "dft", "known_error": "In our tests on 74 crystals, none a known magnet or with a U, 83 quadrupole couplings lay typically 10% from the measured ones, but small ones can be far off, and in four salts with nearly degenerate d orbitals Fe's Mössbauer splittings were mostly 1.6 to 3 times too large."}, "notes": ["The gradients are for atoms at rest. Vzz is the tensor's principal value of largest size. A coupling is the size of eQVzz/h, for the isotope's tabulated quadrupole moment Q (Stone, IAEA, INDC(NDS)-0833, 2021). A site's number counts its element's sites in the structure's order.", "The gradients are those of the magnetic state, whose order, uneven filling of the orbitals or slight distortion can give a site a gradient or an asymmetry that the structure's symmetry forbids. Where it makes a site's atoms differ, the largest is given. An NQR line leaves out the hyperfine field of that order, which would split it.", "The remaining notes are on the crystal's structure and ground state.", "r²SCAN puts the magnetic metals Cr, Fe and Co too low in energy beside many of their compounds, so one that has been made can seem unstable, most of all where that element is among its competing phases.", "r²SCAN can give a metal moments that are too large, or that the real one lacks, and can choose the wrong order."], "values": {"sites": {"Fe1": {"Vzz_1e21_V_per_m2": 0.16, "asymmetry": 0.0}, "Fe2": {"Vzz_1e21_V_per_m2": 0.3, "asymmetry": 0.0}, "Fe3": {"Vzz_1e21_V_per_m2": 0.59, "asymmetry": 0.44}, "Co": {"Vzz_1e21_V_per_m2": -0.2, "asymmetry": 0.0, "Vzz_axis": "along c", "isotope": "59Co", "quadrupole_coupling_size_MHz": 2.02, "highest_NQR_line_MHz": 0.433}, "Rh": {"Vzz_1e21_V_per_m2": 0.2, "asymmetry": 0.0}, "Si": {"Vzz_1e21_V_per_m2": 0.6, "asymmetry": 0.43}}}, "structure": {"cell": {"a": 3.996, "c": 5.708}, "sites": [["Fe", "1a", 0, 0, 0], ["Fe", "1c", 0.5, 0.5, 0.5], ["Fe", "2g", 0, 0.5, 0.2356], ["Co", "1b", 0.5, 0.5, 0], ["Rh", "1d", 0, 0, 0.5], ["Si", "2g", 0, 0.5, 0.7565]], "relaxed_in": "r²SCAN", "starting_structure": "a calculated one from the Open Quantum Materials Database"}, "ground_state": {"method": "r²SCAN", "program": "dft", "energy_above_hull_meV_per_atom": 38, "magnetic_order": "ferromagnetic"}, "notes_on_the_results": {"notes": ["By Löwdin's projections, Co's d orbitals hold 7.95 electrons, and dxy + dx²−y² − (dxz + dyz)/2 − dz² is −0.02, with z along the axis of Vzz. These counts move charge from anions to cations, so they compare only between sites with like neighbours, and to about 0.03 electron. A positive imbalance makes Vzz more positive, but uneven p orbitals, which aren't counted, often outweigh it.", "At Fe1, Fe2, Fe3, Rh and Si, a coarser mesh of k-points may change the gradient by up to a quarter, or by 0.04 × 10²¹ V/m² where it is small."]}, "run_times": {"this_property": ["r²SCAN single point with electric field gradients, 2 runs (8 atoms, spin-polarised): 64 s (1,936 k-points) and 1.7 min (4,356 k-points) on 16 vCPUs (AMD EPYC).", "r²SCAN single point (8 atoms, 972 k-points, spin-polarised): 1.7 min on 4 vCPUs (AMD EPYC).", "Together these used 51 vCPU-minutes."]}}